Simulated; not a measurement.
{"formula": "Sr6YFe(BO3)6", "space_group": "R-3", "property": "orbital make-up of the electronic states", "method": {"name": "r²SCAN+U (U = 2.5 eV on Fe), with Löwdin's projections of the states", "program": "our DFT code", "known_error": "In our tests on eleven compounds of Cr to Ni, VASP's U, which acts on other orbitals than our DFT code's, gave the d states 1 to 9 points more of the valence edge, in one made the lowest empty state another band's, and moved the d states' centre up by up to 0.4 eV and the anion's p down by up to 0.6 in the five where those were compared, while another choice of orbitals often changes a share by 10 to 60% of itself."}, "notes": ["Our DFT code projects the states on free atoms' orbitals, made orthogonal by Löwdin's method, and our own script averages over energy, so counts and shares are approximate.", "A shell's centre is the mean energy of the middle 80% of its filled states, over all its element's atoms, and its marks are the means around their 10% and 90% points. Its count includes its share of the bonds, so a formally empty shell has one too.", "What a shell has below the lowest energy that is counted, as in the 2s bands of N, O and F, is left out, so its count can be short.", "Energies are from the valence-band top, and states are counted down to −12 eV. A shell may have gaps between its marks, so its centre is a mean and needn't be a level. Weight in a distant band can pull a mark far out, and the centre too.", "The U lowers the filled states of the shell that it acts on and raises the empty ones, so these figures depend on its size.", "The shares of the highest filled and the lowest empty state are means over any states that are degenerate with them. Those within 0.3 eV can differ, since a flatter band nearby can outweigh that state.", "The rest of the states lies in shells that aren't named, such as most elements' outer s, or in no orbital, as between the atoms. Most metals' empty p shells aren't projected on, so their neighbours' counts and shares take in part of that weight.", "The empty d shell of Sr is projected on for the shares, and not for the counts.", "The d shells of Sr and Y are wide enough to take in part of the neighbours' states, so their weight in the filled states can be too high.", "The remaining notes are on the crystal's structure and ground state.", "In our tests on oxides, the gap in r²SCAN with a U missed measured ones by 0.5 eV on average, and was about as often too wide as too narrow.", "r²SCAN+U can choose the wrong magnetic order, or give one to a crystal that really has none."], "caution": "The crystal's structure or ground state is in some doubt; see the notes after the results.", "structure": {"cell": {"a": 12.202, "c": 9.182}, "sites": [["Sr", "18f", 0.043, 0.4714, 0.3062], ["Y", "3a", 0, 0, 0], ["Fe", "3b", 0, 0, 0.5], ["B", "18f", 0.0574, 0.1939, 0.2403], ["O", "18f", 0.0055, 0.263, 0.1904], ["O", "18f", 0.0341, 0.872, 0.1496], ["O", "18f", 0.0461, 0.1596, 0.386]], "relaxed_in": "r²SCAN+U (U = 2.5 eV on Fe)", "starting_structure": "a calculated one from the Materials Cloud three-dimensional crystals database, as copied in the data set Massive Atomic Diversity"}, "values": {"filled_shells": {"Y 4d": {"electrons_per_atom": 1.1, "centre_eV": -3.25, "lower_mark_eV": -5.4, "upper_mark_eV": -1.2}, "Fe 3d": {"electrons_per_atom": 5.6, "centre_eV": -5.81, "lower_mark_eV": -7.4, "upper_mark_eV": -1.9}, "B 2p": {"electrons_per_atom": 1.0, "centre_eV": -4.17, "lower_mark_eV": -5.1, "upper_mark_eV": -3.0}, "O 2p": {"electrons_per_atom": 5.1, "centre_eV": -2.5, "lower_mark_eV": -5.3, "upper_mark_eV": -0.6}}, "shares_within_0.3_eV_of_the_valence_band_top_percent": {"O 2p": 93, "Fe 3d": 3, "Sr 4d": 2, "the rest": 2}, "shares_within_0.3_eV_of_the_conduction_band_bottom_percent": {"Fe 3d": 90, "O 2p": 8, "Sr 4d": 1, "B 2p": 1, "the rest": 1}, "shares_of_the_highest_filled_state_percent": {"O 2p": 91, "Fe 3d": 6, "Sr 4d": 2, "the rest": 2}, "shares_of_the_lowest_empty_state_percent": {"Fe 3d": 89, "O 2p": 8, "Sr 4d": 1, "B 2p": 1, "the rest": 1}, "other_spins_edge_below_the_valence_band_top_eV": 0.15, "other_spins_edge_above_the_conduction_band_bottom_eV": 2.84, "top_and_bottom_have_opposite_spins": true}, "ground_state": {"method": "r²SCAN+U", "program": "our DFT code", "energy_above_hull_meV_per_atom": 0, "magnetic_order": "ferromagnetic", "kind_of_order_is_decided_in_this_method": false}, "notes_on_the_results": {"notes": ["The remaining notes are on the crystal's structure and ground state.", "The magnetic order is undecided, since the lowest states are too close to rank with confidence. The spins lie 7.7 Å or more apart and hardly couple, so they would be paramagnetic at all but the lowest temperatures."]}, "run_times": {"this_property": ["Our DFT code, r²SCAN+U single point with density of states, 2 runs (32 atoms, 4×4×4 k-mesh, 8×8×8 k-mesh for the density of states, spin-polarised): 90 s to 2.2 min each on 16 vCPUs.", "Of these, the runs added for the analysis of the shells used 36 vCPU-minutes.", "Of these, the runs added for the analysis of the band edges used 24 vCPU-minutes."]}}